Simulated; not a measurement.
{"material": "amorphous HfO₂ on Si", "family": "amorphous oxides melted in DFT on cubic channels", "design": {"channel": "Si", "host": "Hf", "guest": null, "share": 0.5, "nitrogen": 0}, "what": "one periodic stack of amorphous HfO₂ and Si(001), with two interfaces", "formula": "Hf37O90Si88", "method": "A stack is periodic, with two abrupt interfaces on Si(001), and has no native oxide, interlayer, hydrogen or fixed charge. The insulator has just enough extra anions to take the electrons of the faces' cut bonds. The insulator was first melted and quenched between the faces by the learned potential PET-MAD. It was melted again by Langevin dynamics in r²SCAN (420 eV, Γ point, steps of 3 fs, every mass set to 25 u), for 3.6 ps at 4500 K, and cooled over 8.1 ps. The channel was held as the potential had left it, and its outer three planes were freed below 1100 K. Then r²SCAN relaxed it for up to about eight steps at one k-point, with the channel's inner planes held, and lined up the two sides by the potentials at their atoms. The insulator's edges are medians over 6 cells of the glass alone, which PET-MAD quenched and r²SCAN relaxed. They are from PBE0 with 1/ε∞ of exact exchange, in one snapshot of PET-MAD's zero-point and 300 K vibrations. The channel's edges are HSE06's at r²SCAN's lattice, with the valence edge raised as spin–orbit coupling raises r²SCAN's. The code is our DFT code, but for the channel's lattice and spin–orbit shift and the glass's ε∞, which are VASP's.", "check_against_measurements": {"summary": "This method failed its check, on eight pairs whose measured values were already known, all by internal photoemission in one group. The insulator's conduction edge over the channel's valence edge was 0.46 eV off about its mean miss (root mean square), where 0.35 was asked. The same stacks gave about 0.6 without the DFT melt, and one value for every pair would give 0.22. The edge lay 0.4 eV too low on silicon, on average, with ZrO₂'s 0.9 eV too low, and 0.4 eV too high on Ge and GaAs. Barriers for holes weren't scored. The channel's gap, which the barrier for electrons subtracts, is unchecked, as are the density, the permittivity and the bonds.", "properties": {}}, "caveats": ["The channel's faces keep much of the shape that the potential gave them. In trials, about three quarters of silicon's bonds to the insulator outlasted the DFT melt, and a third of Ge's and GaAs's. A silica-rich glass may melt only in part, as half or more of a silica layer's bonds outlasted it too.", "A stack has a gap if r²SCAN gives it over 0.3 eV at its one k-point. The others are averaged in, and the mean is unsound if they are the majority.", "By our own rule, a cell is partly crystallised if its cations' strongest Bragg peak is over half a perfect crystal's. Glassy ones have 0.15 to 0.4 of it, and some lie between.", "The hybrid's gaps of these glasses can miss those of real films by about 2 eV either way. Silica's is 9.9 eV against a measured 8.9 (Afanas'ev and Stesmans, 2000)."], "against_photoemission": "In this design's mean, the insulator's conduction edge over the channel's valence edge is 0.22 eV below the median of 3 series of measurements (whose values span 0.1 eV), and the barrier for holes is 0.84 eV above the median of 6 series of measurements (whose values span 0.6 eV). Without the DFT melt, the insulator's conduction edge over the channel's valence edge is 0.30 eV below the median of 3 series of measurements (whose values span 0.1 eV), and the barrier for holes is 0.92 eV above the median of 6 series of measurements (whose values span 0.6 eV).", "this_stack": {"electron_barrier_ev": 1.65, "hole_barrier_ev": 3.464, "r2scan_gap_at_one_k_point_ev": 1.061}, "mean_of_all_stacks": {"electron_barrier_ev": 1.695, "hole_barrier_ev": 3.421, "percent_with_a_gap": 100.0}, "partly_crystallised": false, "strongest_bragg_peak_of_the_cations": 0.227, "mean_atom_of_the_channel_faces": {"bonds_to_insulator_anions": 2.0, "bonds_to_insulator_cations": 0.0, "bonds_along_the_face": 0.0, "share_with_under_four_bonds": 0.0}, "largest_force_left_ev_angstrom": 0.043, "without_the_dft_melt": {"electron_barrier_ev": 1.412, "hole_barrier_ev": 3.703}, "share_of_face_bonds_that_outlasted_the_dft_melt": 0.72, "share_of_insulator_bonds_that_outlasted_it": 0.15, "oxygen_oxygen_bonds": 0, "structure_from_learned_potential": {"lattice_angstrom": [[10.88, 0.0, 0.0], [0.0, 10.88, 0.0], [0.0, 0.0, 29.584]], "sites_fractional": [["Si", 0.034, 0.0568, 0.4675], ["Si", 0.2465, 0.2518, 0.453], ["Si", 0.0304, 0.5126, 0.4583], ["Si", 0.23, 0.7269, 0.4576], ["Si", 0.5228, 0.0014, 0.4598], ["Si", 0.7242, 0.2205, 0.4629], ["Si", 0.4414, 0.4677, 0.467], ["Si", 0.746, 0.7568, 0.4572], ["Si", 0.1248, 0.3761, 0.4079], ["Si", 0.3767, 0.1157, 0.4154], ["Si", 0.1213, 0.8863, 0.4208], ["Si", 0.3703, 0.6177, 0.4131], ["Si", 0.6135, 0.3756, 0.4227], ["Si", 0.8787, 0.1314, 0.4163], ["Si", 0.6266, 0.8738, 0.4089], ["Si", 0.8774, 0.624, 0.4169], ["Si", 0.9962, 0.25, 0.3665], ["Si", 0.2481, 0.9968, 0.3694], ["Si", 0.9997, 0.7546, 0.3709], ["Si", 0.2507, 0.5003, 0.3648], ["Si", 0.4997, 0.2497, 0.3704], ["Si", 0.7557, 0.0032, 0.3677], ["Si", 0.4975, 0.7458, 0.3676], ["Si", 0.7459, 0.4976, 0.3723], ["Si", 0.125, 0.125, 0.3218], ["Si", 0.375, 0.375, 0.3218], ["Si", 0.125, 0.625, 0.3218], ["Si", 0.375, 0.875, 0.3218], ["Si", 0.625, 0.125, 0.3218], ["Si", 0.875, 0.375, 0.3218], ["Si", 0.625, 0.625, 0.3218], ["Si", 0.875, 0.875, 0.3218], ["Si", 0.0, 0.0, 0.2758], ["Si", 0.25, 0.25, 0.2758], ["Si", 0.0, 0.5, 0.2758], ["Si", 0.25, 0.75, 0.2758], ["Si", 0.5, 0.0, 0.2758], ["Si", 0.75, 0.25, 0.2758], ["Si", 0.5, 0.5, 0.2758], ["Si", 0.75, 0.75, 0.2758], ["Si", 0.125, 0.375, 0.2298], ["Si", 0.375, 0.125, 0.2298], ["Si", 0.125, 0.875, 0.2298], ["Si", 0.375, 0.625, 0.2298], ["Si", 0.625, 0.375, 0.2298], ["Si", 0.875, 0.125, 0.2298], ["Si", 0.625, 0.875, 0.2298], ["Si", 0.875, 0.625, 0.2298], ["Si", 0.0, 0.25, 0.1839], ["Si", 0.25, 0.0, 0.1839], ["Si", 0.0, 0.75, 0.1839], ["Si", 0.25, 0.5, 0.1839], ["Si", 0.5, 0.25, 0.1839], ["Si", 0.75, 0.0, 0.1839], ["Si", 0.5, 0.75, 0.1839], ["Si", 0.75, 0.5, 0.1839], ["Si", 0.125, 0.125, 0.1379], ["Si", 0.375, 0.375, 0.1379], ["Si", 0.125, 0.625, 0.1379], ["Si", 0.375, 0.875, 0.1379], ["Si", 0.625, 0.125, 0.1379], ["Si", 0.875, 0.375, 0.1379], ["Si", 0.625, 0.625, 0.1379], ["Si", 0.875, 0.875, 0.1379], ["Si", 0.0028, 0.9985, 0.0906], ["Si", 0.2553, 0.2425, 0.0919], ["Si", 0.9983, 0.4994, 0.0907], ["Si", 0.2472, 0.7528, 0.0905], ["Si", 0.4999, 0.9989, 0.0904], ["Si", 0.7528, 0.2479, 0.0912], ["Si", 0.4991, 0.501, 0.0937], ["Si", 0.7518, 0.746, 0.0911], ["Si", 0.125, 0.3665, 0.0492], ["Si", 0.3756, 0.1166, 0.0412], ["Si", 0.1257, 0.8748, 0.0409], ["Si", 0.375, 0.6252, 0.0478], ["Si", 0.6238, 0.3758, 0.0486], ["Si", 0.8775, 0.1231, 0.0443], ["Si", 0.6238, 0.8707, 0.046], ["Si", 0.872, 0.6189, 0.042], ["Si", 0.024, 0.2303, 0.9996], ["Si", 0.2286, 0.0185, 0.991], ["Si", 0.9746, 0.768, 0.9979], ["Si", 0.2698, 0.4737, 0.0076], ["Si", 0.4868, 0.2696, 0.0017], ["Si", 0.7686, 0.9753, 0.0016], ["Si", 0.5122, 0.7309, 0.0001], ["Si", 0.7144, 0.5175, 0.9985], ["Hf", 0.762, 0.7376, 0.6344], ["Hf", 0.9305, 0.5018, 0.7202], ["O", 0.612, 0.6028, 0.6144], ["O", 0.4075, 0.7568, 0.5871], ["O", 0.1272, 0.8967, 0.7594], ["O", 0.6241, 0.4422, 0.8421], ["O", 0.7921, 0.1405, 0.7715], ["O", 0.5437, 0.2906, 0.7459], ["O", 0.273, 0.9831, 0.9391], ["O", 0.2678, 0.6397, 0.671], ["Hf", 0.9312, 0.7939, 0.8932], ["Hf", 0.6368, 0.1019, 0.9025], ["O", 0.4958, 0.9344, 0.5076], ["Hf", 0.1606, 0.3116, 0.804], ["O", 0.8296, 0.8649, 0.6806], ["O", 0.3636, 0.8626, 0.7588], ["Hf", 0.2692, 0.453, 0.9035], ["O", 0.4818, 0.5399, 0.7803], ["O", 0.0059, 0.4385, 0.5047], ["O", 0.4835, 0.0016, 0.8977], ["O", 0.6269, 0.3826, 0.5677], ["Hf", 0.7778, 0.5436, 0.8223], ["O", 0.7477, 0.4441, 0.7581], ["O", 0.4819, 0.7763, 0.8444], ["O", 0.6696, 0.2835, 0.649], ["O", 0.8041, 0.5468, 0.5392], ["O", 0.9722, 0.0424, 0.5183], ["Hf", 0.9529, 0.4822, 0.5667], ["O", 0.5139, 0.2377, 0.8654], ["O", 0.117, 0.8552, 0.6636], ["O", 0.1327, 0.6173, 0.475], ["Hf", 0.3756, 0.2486, 0.7102], ["O", 0.3033, 0.1827, 0.8221], ["O", 0.5105, 0.5084, 0.6843], ["O", 0.1409, 0.5282, 0.5841], ["O", 0.9137, 0.6211, 0.6157], ["O", 0.0435, 0.7435, 0.8472], ["Hf", 0.4533, 0.6782, 0.6508], ["O", 0.9416, 0.0577, 0.7081], ["O", 0.8771, 0.8944, 0.7904], ["O", 0.3841, 0.0734, 0.7285], ["Hf", 0.4706, 0.3646, 0.8058], ["O", 0.4551, 0.538, 0.517], ["O", 0.8668, 0.4671, 0.8719], ["O", 0.6872, 0.7849, 0.5663], ["O", 0.2069, 0.2846, 0.6853], ["Hf", 0.6366, 0.594, 0.5431], ["O", 0.1157, 0.9996, 0.5914], ["O", 0.9248, 0.5915, 0.7824], ["Hf", 0.7396, 0.2292, 0.5796], ["O", 0.0146, 0.7248, 0.9475], ["O", 0.7011, 0.9911, 0.852], ["O", 0.7746, 0.2402, 0.5138], ["Hf", 0.0463, 0.1657, 0.575], ["O", 0.8672, 0.8705, 0.9829], ["O", 0.8778, 0.3196, 0.7004], ["O", 0.1434, 0.1632, 0.4821], ["O", 0.3173, 0.3465, 0.7619], ["Hf", 0.9533, 0.3206, 0.8885], ["Hf", 0.2616, 0.013, 0.7832], ["Hf", 0.5067, 0.923, 0.71], ["O", 0.65, 0.0696, 0.7022], ["O", 0.3548, 0.8566, 0.6713], ["Hf", 0.8708, 0.0757, 0.8345], ["O", 0.7248, 0.4472, 0.9501], ["O", 0.1225, 0.1236, 0.9846], ["O", 0.9091, 0.3136, 0.5854], ["Hf", 0.0834, 0.6535, 0.6419], ["O", 0.9767, 0.2955, 0.9536], ["O", 0.2809, 0.9609, 0.8492], ["Hf", 0.3535, 0.642, 0.8165], ["O", 0.9418, 0.9687, 0.8818], ["O", 0.3773, 0.5153, 0.6056], ["O", 0.2071, 0.5205, 0.961], ["O", 0.4032, 0.3019, 0.6448], ["O", 0.1127, 0.3997, 0.8649], ["O", 0.6671, 0.0453, 0.5671], ["Hf", 0.6505, 0.8245, 0.8252], ["Hf", 0.3654, 0.839, 0.8989], ["O", 0.18, 0.2856, 0.5819], ["O", 0.5523, 0.2391, 0.9513], ["Hf", 0.2554, 0.897, 0.6121], ["Hf", 0.8209, 0.9397, 0.5489], ["Hf", 0.544, 0.4109, 0.627], ["O", 0.0082, 0.2048, 0.8362], ["O", 0.4508, 0.4838, 0.914], ["Hf", 0.5321, 0.9155, 0.5734], ["O", 0.5239, 0.7292, 0.7127], ["O", 0.7766, 0.7199, 0.8638], ["Hf", 0.2282, 0.3964, 0.6295], ["O", 0.6844, 0.6773, 0.7864], ["O", 0.378, 0.3725, 0.9946], ["O", 0.7751, 0.6098, 0.6911], ["O", 0.2979, 0.7538, 0.505], ["O", 0.0385, 0.6761, 0.7125], ["O", 0.3922, 0.0079, 0.5967], ["O", 0.065, 0.4726, 0.6639], ["Hf", 0.3456, 0.1264, 0.8844], ["O", 0.8954, 0.8498, 0.6], ["O", 0.7094, 0.0296, 0.9557], ["O", 0.6192, 0.6309, 0.9873], ["Hf", 0.7907, 0.9724, 0.735], ["Hf", 0.5943, 0.391, 0.9073], ["O", 0.3228, 0.4579, 0.8346], ["Hf", 0.9729, 0.9763, 0.6462], ["Hf", 0.2307, 0.777, 0.7187], ["O", 0.2097, 0.6715, 0.7772], ["Hf", 0.6228, 0.5786, 0.7323], ["O", 0.1725, 0.7454, 0.5876], ["O", 0.0493, 0.3797, 0.7559], ["O", 0.7917, 0.2038, 0.8795], ["Hf", 0.2925, 0.6304, 0.5551], ["O", 0.0449, 0.1562, 0.6443], ["O", 0.6257, 0.9067, 0.7639], ["Hf", 0.7123, 0.2464, 0.7195], ["O", 0.6444, 0.6724, 0.483], ["O", 0.2899, 0.6761, 0.8792], ["O", 0.281, 0.2726, 0.9138], ["O", 0.6226, 0.1112, 0.4691], ["Hf", 0.0156, 0.7553, 0.7831], ["O", 0.5853, 0.8456, 0.6442], ["O", 0.3375, 0.3567, 0.4781], ["O", 0.8208, 0.8533, 0.4894], ["Hf", 0.0398, 0.2239, 0.7083], ["O", 0.1417, 0.1511, 0.761], ["O", 0.4491, 0.7829, 0.9544], ["O", 0.8737, 0.0846, 0.596]]}, "structure_after_r2scan_melt": {"lattice_angstrom": [[10.88, 0.0, 0.0], [0.0, 10.88, 0.0], [0.0, 0.0, 29.584]], "sites_fractional": [["Si", 0.0355, 0.0521, 0.4688], ["Si", 0.2407, 0.2467, 0.4474], ["Si", 0.0186, 0.5346, 0.4568], ["Si", 0.2351, 0.7271, 0.4513], ["Si", 0.5227, 0.014, 0.4622], ["Si", 0.7032, 0.2439, 0.468], ["Si", 0.4464, 0.4415, 0.4637], ["Si", 0.7469, 0.7452, 0.4581], ["Si", 0.1134, 0.3811, 0.4098], ["Si", 0.3778, 0.1144, 0.4123], ["Si", 0.1202, 0.8875, 0.4182], ["Si", 0.3762, 0.6087, 0.4142], ["Si", 0.6136, 0.3727, 0.4153], ["Si", 0.8698, 0.1358, 0.4233], ["Si", 0.6253, 0.8748, 0.4147], ["Si", 0.8787, 0.636, 0.4102], ["Si", 0.9927, 0.2453, 0.3681], ["Si", 0.2502, 0.9941, 0.367], ["Si", 0.0047, 0.76, 0.3671], ["Si", 0.2486, 0.4963, 0.3664], ["Si", 0.4962, 0.247, 0.367], ["Si", 0.753, 0.0022, 0.3705], ["Si", 0.498, 0.7471, 0.369], ["Si", 0.749, 0.4992, 0.3702], ["Si", 0.125, 0.125, 0.3218], ["Si", 0.375, 0.375, 0.3218], ["Si", 0.125, 0.625, 0.3218], ["Si", 0.375, 0.875, 0.3218], ["Si", 0.625, 0.125, 0.3218], ["Si", 0.875, 0.375, 0.3218], ["Si", 0.625, 0.625, 0.3218], ["Si", 0.875, 0.875, 0.3218], ["Si", 0.0, 0.0, 0.2758], ["Si", 0.25, 0.25, 0.2758], ["Si", 0.0, 0.5, 0.2758], ["Si", 0.25, 0.75, 0.2758], ["Si", 0.5, 0.0, 0.2758], ["Si", 0.75, 0.25, 0.2758], ["Si", 0.5, 0.5, 0.2758], ["Si", 0.75, 0.75, 0.2758], ["Si", 0.125, 0.375, 0.2298], ["Si", 0.375, 0.125, 0.2298], ["Si", 0.125, 0.875, 0.2298], ["Si", 0.375, 0.625, 0.2298], ["Si", 0.625, 0.375, 0.2298], ["Si", 0.875, 0.125, 0.2298], ["Si", 0.625, 0.875, 0.2298], ["Si", 0.875, 0.625, 0.2298], ["Si", 0.0, 0.25, 0.1839], ["Si", 0.25, 0.0, 0.1839], ["Si", 0.0, 0.75, 0.1839], ["Si", 0.25, 0.5, 0.1839], ["Si", 0.5, 0.25, 0.1839], ["Si", 0.75, 0.0, 0.1839], ["Si", 0.5, 0.75, 0.1839], ["Si", 0.75, 0.5, 0.1839], ["Si", 0.125, 0.125, 0.1379], ["Si", 0.375, 0.375, 0.1379], ["Si", 0.125, 0.625, 0.1379], ["Si", 0.375, 0.875, 0.1379], ["Si", 0.625, 0.125, 0.1379], ["Si", 0.875, 0.375, 0.1379], ["Si", 0.625, 0.625, 0.1379], ["Si", 0.875, 0.875, 0.1379], ["Si", 0.998, 0.0023, 0.0876], ["Si", 0.2405, 0.2565, 0.0914], ["Si", 0.9961, 0.5053, 0.0916], ["Si", 0.2434, 0.7558, 0.0885], ["Si", 0.4977, 0.0037, 0.0916], ["Si", 0.7503, 0.2516, 0.0881], ["Si", 0.5043, 0.4941, 0.0937], ["Si", 0.7473, 0.7503, 0.0946], ["Si", 0.1146, 0.3834, 0.0431], ["Si", 0.3759, 0.1355, 0.0459], ["Si", 0.1243, 0.8881, 0.0373], ["Si", 0.3816, 0.621, 0.0515], ["Si", 0.627, 0.3788, 0.0417], ["Si", 0.8744, 0.1284, 0.0384], ["Si", 0.6244, 0.8793, 0.0491], ["Si", 0.8807, 0.6432, 0.0485], ["Si", 0.0268, 0.2344, 0.9926], ["Si", 0.2429, 0.0371, 0.9949], ["Si", 0.9674, 0.7889, 0.995], ["Si", 0.2653, 0.4997, 0.0051], ["Si", 0.4634, 0.2858, 0.9974], ["Si", 0.7495, 0.9893, 0.9997], ["Si", 0.5233, 0.7278, 0.0072], ["Si", 0.7391, 0.5377, 0.0066], ["Hf", 0.128, 0.1688, 0.6721], ["Hf", 0.3962, 0.149, 0.812], ["O", 0.5405, 0.6609, 0.5522], ["O", 0.4842, 0.2866, 0.7178], ["O", 0.7648, 0.7034, 0.6833], ["O", 0.0834, 0.5842, 0.8137], ["O", 0.138, 0.0491, 0.7272], ["O", 0.9113, 0.0871, 0.778], ["O", 0.2851, 0.0057, 0.8205], ["O", 0.5037, 0.5132, 0.7578], ["Hf", 0.6663, 0.8115, 0.8506], ["Hf", 0.501, 0.0432, 0.9222], ["O", 0.4921, 0.9368, 0.508], ["Hf", 0.2068, 0.435, 0.8052], ["O", 0.4536, 0.0566, 0.7534], ["O", 0.3988, 0.5313, 0.8932], ["Hf", 0.3491, 0.3441, 0.901], ["O", 0.2572, 0.8954, 0.5676], ["O", 0.6999, 0.3232, 0.5163], ["O", 0.8017, 0.9571, 0.863], ["O", 0.5426, 0.2069, 0.6331], ["Hf", 0.9031, 0.7338, 0.728], ["O", 0.3194, 0.5901, 0.8065], ["O", 0.3018, 0.7977, 0.7599], ["O", 0.7232, 0.1969, 0.7079], ["O", 0.8289, 0.0481, 0.5829], ["O", 0.991, 0.0233, 0.52], ["Hf", 0.4465, 0.554, 0.6], ["O", 0.8261, 0.3861, 0.756], ["O", 0.9221, 0.4505, 0.6498], ["O", 0.127, 0.633, 0.4684], ["Hf", 0.3773, 0.326, 0.6627], ["O", 0.3223, 0.1641, 0.8813], ["O", 0.3838, 0.5111, 0.6686], ["O", 0.5709, 0.6365, 0.6391], ["O", 0.969, 0.5042, 0.5069], ["O", 0.2232, 0.4807, 0.737], ["Hf", 0.6005, 0.8174, 0.6489], ["O", 0.9535, 0.1828, 0.6474], ["O", 0.0498, 0.0048, 0.9244], ["O", 0.5586, 0.1325, 0.8658], ["Hf", 0.9087, 0.5113, 0.797], ["O", 0.494, 0.4438, 0.5171], ["O", 0.6087, 0.6433, 0.8751], ["O", 0.4737, 0.9062, 0.6103], ["O", 0.6303, 0.2183, 0.7913], ["Hf", 0.417, 0.8089, 0.5454], ["O", 0.3183, 0.7572, 0.4944], ["O", 0.0558, 0.8009, 0.7655], ["Hf", 0.5274, 0.2725, 0.5677], ["O", 0.0112, 0.7466, 0.9453], ["O", 0.2558, 0.2519, 0.788], ["O", 0.6085, 0.1307, 0.4802], ["Hf", 0.6667, 0.5204, 0.5311], ["O", 0.8511, 0.8907, 0.9772], ["O", 0.0114, 0.8121, 0.6798], ["O", 0.1498, 0.1522, 0.4766], ["O", 0.8914, 0.4679, 0.8652], ["Hf", 0.3344, 0.6796, 0.9223], ["Hf", 0.0774, 0.1654, 0.7791], ["Hf", 0.5009, 0.8749, 0.7552], ["O", 0.2334, 0.9089, 0.6528], ["O", 0.5311, 0.7368, 0.8033], ["Hf", 0.7617, 0.5536, 0.9015], ["O", 0.6295, 0.632, 0.9881], ["O", 0.1557, 0.1562, 0.9846], ["O", 0.4428, 0.3473, 0.842], ["Hf", 0.11, 0.5146, 0.681], ["O", 0.9886, 0.2787, 0.9418], ["O", 0.0346, 0.3511, 0.8055], ["Hf", 0.3646, 0.614, 0.7275], ["O", 0.8115, 0.7322, 0.8885], ["O", 0.1466, 0.1057, 0.604], ["O", 0.2227, 0.5864, 0.9627], ["O", 0.8175, 0.2259, 0.8562], ["O", 0.2742, 0.7792, 0.8739], ["O", 0.701, 0.4223, 0.6854], ["Hf", 0.6433, 0.2987, 0.8588], ["Hf", 0.191, 0.0156, 0.8821], ["O", 0.104, 0.576, 0.6137], ["O", 0.4763, 0.2333, 0.9453], ["Hf", 0.3265, 0.0338, 0.6042], ["Hf", 0.9827, 0.1408, 0.5776], ["Hf", 0.164, 0.7697, 0.6128], ["O", 0.8209, 0.5076, 0.9619], ["O", 0.6441, 0.4119, 0.9078], ["Hf", 0.5627, 0.1273, 0.6949], ["O", 0.4794, 0.7527, 0.7049], ["O", 0.6494, 0.0393, 0.9618], ["Hf", 0.979, 0.4912, 0.5744], ["O", 0.7275, 0.8174, 0.6015], ["O", 0.3528, 0.3889, 0.9795], ["O", 0.9801, 0.5672, 0.7277], ["O", 0.3232, 0.144, 0.6644], ["O", 0.0092, 0.8011, 0.5809], ["O", 0.6162, 0.4427, 0.5937], ["O", 0.0328, 0.2681, 0.7221], ["Hf", 0.993, 0.299, 0.8754], ["O", 0.976, 0.3158, 0.5658], ["O", 0.8243, 0.6719, 0.7872], ["O", 0.0748, 0.1484, 0.8505], ["Hf", 0.7637, 0.0778, 0.8124], ["Hf", 0.5029, 0.5604, 0.8278], ["O", 0.2093, 0.6789, 0.6857], ["Hf", 0.165, 0.8625, 0.7129], ["Hf", 0.178, 0.7474, 0.8146], ["O", 0.3175, 0.6776, 0.5887], ["Hf", 0.7387, 0.5529, 0.6422], ["O", 0.3918, 0.3724, 0.5965], ["O", 0.1823, 0.38, 0.8749], ["O", 0.6656, 0.453, 0.8171], ["Hf", 0.8533, 0.8788, 0.5611], ["O", 0.19, 0.3463, 0.6623], ["O", 0.6094, 0.9484, 0.6989], ["Hf", 0.8652, 0.3046, 0.6918], ["O", 0.682, 0.618, 0.4769], ["O", 0.447, 0.7713, 0.9621], ["O", 0.5456, 0.8967, 0.8879], ["O", 0.4057, 0.1458, 0.5592], ["Hf", 0.9421, 0.872, 0.8991], ["O", 0.6571, 0.9306, 0.7928], ["O", 0.3308, 0.346, 0.4741], ["O", 0.8078, 0.8194, 0.4996], ["Hf", 0.6343, 0.3741, 0.7505], ["O", 0.0698, 0.8665, 0.8521], ["O", 0.3109, 0.0014, 0.9458], ["O", 0.8104, 0.5653, 0.5765]]}, "structure_after_r2scan": {"lattice_angstrom": [[10.88, 0.0, 0.0], [0.0, 10.88, 0.0], [0.0, 0.0, 29.584]], "sites_fractional": [["Si", 0.0418, 0.0421, 0.4681], ["Si", 0.2425, 0.2408, 0.4477], ["Si", 0.0199, 0.5268, 0.4582], ["Si", 0.2363, 0.7186, 0.4538], ["Si", 0.5265, 0.0066, 0.4634], ["Si", 0.7092, 0.2358, 0.4677], ["Si", 0.4481, 0.4351, 0.4636], ["Si", 0.7534, 0.7375, 0.4577], ["Si", 0.1149, 0.3762, 0.4109], ["Si", 0.3812, 0.1098, 0.4136], ["Si", 0.1281, 0.882, 0.419], ["Si", 0.3763, 0.6045, 0.4141], ["Si", 0.6125, 0.3661, 0.4153], ["Si", 0.8749, 0.1305, 0.4242], ["Si", 0.6291, 0.8708, 0.4147], ["Si", 0.881, 0.6271, 0.4105], ["Si", 0.9898, 0.2468, 0.3688], ["Si", 0.2497, 0.9955, 0.3678], ["Si", 0.0053, 0.7573, 0.3681], ["Si", 0.2471, 0.4951, 0.3659], ["Si", 0.4967, 0.2429, 0.3669], ["Si", 0.7548, 0.0019, 0.3709], ["Si", 0.4988, 0.745, 0.3696], ["Si", 0.746, 0.497, 0.3693], ["Si", 0.125, 0.125, 0.3218], ["Si", 0.375, 0.375, 0.3218], ["Si", 0.125, 0.625, 0.3218], ["Si", 0.375, 0.875, 0.3218], ["Si", 0.625, 0.125, 0.3218], ["Si", 0.875, 0.375, 0.3218], ["Si", 0.625, 0.625, 0.3218], ["Si", 0.875, 0.875, 0.3218], ["Si", 0.0, 0.0, 0.2758], ["Si", 0.25, 0.25, 0.2758], ["Si", 0.0, 0.5, 0.2758], ["Si", 0.25, 0.75, 0.2758], ["Si", 0.5, 0.0, 0.2758], ["Si", 0.75, 0.25, 0.2758], ["Si", 0.5, 0.5, 0.2758], ["Si", 0.75, 0.75, 0.2758], ["Si", 0.125, 0.375, 0.2298], ["Si", 0.375, 0.125, 0.2298], ["Si", 0.125, 0.875, 0.2298], ["Si", 0.375, 0.625, 0.2298], ["Si", 0.625, 0.375, 0.2298], ["Si", 0.875, 0.125, 0.2298], ["Si", 0.625, 0.875, 0.2298], ["Si", 0.875, 0.625, 0.2298], ["Si", 0.0, 0.25, 0.1839], ["Si", 0.25, 0.0, 0.1839], ["Si", 0.0, 0.75, 0.1839], ["Si", 0.25, 0.5, 0.1839], ["Si", 0.5, 0.25, 0.1839], ["Si", 0.75, 0.0, 0.1839], ["Si", 0.5, 0.75, 0.1839], ["Si", 0.75, 0.5, 0.1839], ["Si", 0.125, 0.125, 0.1379], ["Si", 0.375, 0.375, 0.1379], ["Si", 0.125, 0.625, 0.1379], ["Si", 0.375, 0.875, 0.1379], ["Si", 0.625, 0.125, 0.1379], ["Si", 0.875, 0.375, 0.1379], ["Si", 0.625, 0.625, 0.1379], ["Si", 0.875, 0.875, 0.1379], ["Si", 0.9985, 0.0025, 0.0888], ["Si", 0.2446, 0.2578, 0.0899], ["Si", 0.001, 0.5025, 0.0905], ["Si", 0.2446, 0.7548, 0.0902], ["Si", 0.4971, 0.005, 0.0922], ["Si", 0.7507, 0.2483, 0.0884], ["Si", 0.5039, 0.4945, 0.0937], ["Si", 0.7491, 0.7532, 0.0957], ["Si", 0.1251, 0.3893, 0.0391], ["Si", 0.3717, 0.1287, 0.0452], ["Si", 0.122, 0.8798, 0.0391], ["Si", 0.3821, 0.6255, 0.0519], ["Si", 0.6215, 0.374, 0.0422], ["Si", 0.8762, 0.1277, 0.0384], ["Si", 0.6284, 0.8786, 0.0509], ["Si", 0.8745, 0.6373, 0.0495], ["Si", 0.0304, 0.2347, 0.9936], ["Si", 0.2377, 0.0251, 0.995], ["Si", 0.9621, 0.778, 0.9976], ["Si", 0.2801, 0.5096, 0.9983], ["Si", 0.4635, 0.2772, 0.9976], ["Si", 0.7491, 0.9819, 0.9986], ["Si", 0.5265, 0.7313, 0.0092], ["Si", 0.7327, 0.5319, 0.0069], ["Hf", 0.1376, 0.1535, 0.6735], ["Hf", 0.3893, 0.1335, 0.8116], ["O", 0.5474, 0.6441, 0.5529], ["O", 0.4937, 0.2707, 0.7197], ["O", 0.7801, 0.6822, 0.6832], ["O", 0.0917, 0.5676, 0.8167], ["O", 0.1432, 0.0307, 0.7261], ["O", 0.9238, 0.061, 0.7821], ["O", 0.2425, 0.0132, 0.8121], ["O", 0.5116, 0.4944, 0.7576], ["Hf", 0.6635, 0.8002, 0.8518], ["Hf", 0.4964, 0.029, 0.921], ["O", 0.4946, 0.9247, 0.5073], ["Hf", 0.2114, 0.4192, 0.8046], ["O", 0.4605, 0.0353, 0.7577], ["O", 0.3949, 0.5117, 0.8856], ["Hf", 0.3618, 0.3328, 0.9008], ["O", 0.2658, 0.8795, 0.5693], ["O", 0.7108, 0.3134, 0.5168], ["O", 0.7988, 0.9385, 0.8665], ["O", 0.5509, 0.1972, 0.6347], ["Hf", 0.9189, 0.7129, 0.7268], ["O", 0.3264, 0.5779, 0.8039], ["O", 0.3145, 0.7861, 0.7614], ["O", 0.7345, 0.1745, 0.7079], ["O", 0.8425, 0.0354, 0.5839], ["O", 0.001, 0.0107, 0.5201], ["Hf", 0.4558, 0.5383, 0.6019], ["O", 0.8346, 0.3695, 0.7572], ["O", 0.9305, 0.4343, 0.65], ["O", 0.126, 0.6273, 0.4701], ["Hf", 0.3894, 0.308, 0.6624], ["O", 0.3398, 0.127, 0.88], ["O", 0.4021, 0.493, 0.6696], ["O", 0.585, 0.6224, 0.6392], ["O", 0.9669, 0.4943, 0.5081], ["O", 0.2299, 0.4617, 0.738], ["Hf", 0.614, 0.8022, 0.6486], ["O", 0.9634, 0.1721, 0.6477], ["O", 0.0517, 0.9764, 0.9243], ["O", 0.5716, 0.1103, 0.8654], ["Hf", 0.9161, 0.4943, 0.7974], ["O", 0.5027, 0.432, 0.5166], ["O", 0.5836, 0.6381, 0.8825], ["O", 0.4865, 0.8875, 0.6101], ["O", 0.6503, 0.2041, 0.7917], ["Hf", 0.4258, 0.7915, 0.5462], ["O", 0.3208, 0.7402, 0.4973], ["O", 0.0678, 0.7849, 0.766], ["Hf", 0.5354, 0.2595, 0.5678], ["O", 0.0004, 0.7248, 0.9487], ["O", 0.2616, 0.2419, 0.7853], ["O", 0.6114, 0.1246, 0.4824], ["Hf", 0.6761, 0.5099, 0.5312], ["O", 0.8511, 0.8792, 0.9778], ["O", 0.0329, 0.7895, 0.6783], ["O", 0.1488, 0.1501, 0.477], ["O", 0.8884, 0.4512, 0.8657], ["Hf", 0.3954, 0.689, 0.9131], ["Hf", 0.092, 0.1357, 0.7837], ["Hf", 0.5147, 0.8557, 0.756], ["O", 0.2528, 0.8889, 0.6551], ["O", 0.544, 0.7168, 0.8035], ["Hf", 0.7516, 0.5349, 0.9015], ["O", 0.626, 0.6295, 0.9883], ["O", 0.1492, 0.1442, 0.9841], ["O", 0.4482, 0.3215, 0.8388], ["Hf", 0.1212, 0.4963, 0.6809], ["O", 0.988, 0.2782, 0.9433], ["O", 0.0416, 0.3326, 0.8075], ["Hf", 0.3734, 0.599, 0.7282], ["O", 0.8059, 0.7088, 0.8845], ["O", 0.1567, 0.0882, 0.6073], ["O", 0.2743, 0.6026, 0.9552], ["O", 0.8229, 0.2071, 0.8599], ["O", 0.2893, 0.7851, 0.8723], ["O", 0.7081, 0.4038, 0.6873], ["Hf", 0.6498, 0.2783, 0.8581], ["Hf", 0.1895, 0.9879, 0.8821], ["O", 0.1123, 0.5617, 0.6144], ["O", 0.4747, 0.2161, 0.9463], ["Hf", 0.3366, 0.0136, 0.6065], ["Hf", 0.9941, 0.1284, 0.5782], ["Hf", 0.1716, 0.7542, 0.6145], ["O", 0.8099, 0.4989, 0.9615], ["O", 0.6277, 0.3967, 0.9067], ["Hf", 0.5716, 0.113, 0.6961], ["O", 0.4933, 0.7324, 0.7066], ["O", 0.6488, 0.0227, 0.9599], ["Hf", 0.9847, 0.4771, 0.5751], ["O", 0.7419, 0.8077, 0.6028], ["O", 0.3637, 0.3876, 0.9768], ["O", 0.9936, 0.5486, 0.7279], ["O", 0.3348, 0.1254, 0.6665], ["O", 0.0198, 0.7876, 0.5803], ["O", 0.6234, 0.4257, 0.5945], ["O", 0.0402, 0.2459, 0.7247], ["Hf", 0.9969, 0.2857, 0.877], ["O", 0.9916, 0.3027, 0.5661], ["O", 0.8384, 0.6544, 0.7851], ["O", 0.0767, 0.1293, 0.8552], ["Hf", 0.7733, 0.0603, 0.815], ["Hf", 0.5059, 0.5405, 0.8271], ["O", 0.2241, 0.6571, 0.6869], ["Hf", 0.1791, 0.8491, 0.715], ["Hf", 0.1857, 0.7298, 0.8154], ["O", 0.3285, 0.6634, 0.5919], ["Hf", 0.7461, 0.5327, 0.6436], ["O", 0.3964, 0.3577, 0.596], ["O", 0.1938, 0.354, 0.877], ["O", 0.6687, 0.4424, 0.8187], ["Hf", 0.8672, 0.8673, 0.5605], ["O", 0.2006, 0.3288, 0.6623], ["O", 0.6146, 0.9312, 0.6994], ["Hf", 0.8776, 0.2872, 0.6934], ["O", 0.6868, 0.6123, 0.4775], ["O", 0.4608, 0.7879, 0.9645], ["O", 0.5254, 0.8759, 0.8849], ["O", 0.4185, 0.1277, 0.5621], ["Hf", 0.941, 0.8462, 0.9012], ["O", 0.6678, 0.9137, 0.7935], ["O", 0.3335, 0.339, 0.4744], ["O", 0.8129, 0.8132, 0.4995], ["Hf", 0.6437, 0.3602, 0.7511], ["O", 0.0716, 0.8392, 0.8542], ["O", 0.3058, 0.9864, 0.9463], ["O", 0.8162, 0.5503, 0.578]]}, "definitions": "The barrier for holes is the channel's valence edge less the insulator's, and that for electrons is the insulator's conduction edge less the channel's. By our own rule, the glass's valence edge passes over one filled level for every 20 anions, which in oxides usually puts it 0.2 to 0.7 eV under the highest, and with nitrogen can put it further. Its conduction edge passes over up to as many empty levels that are spread over fewer than ten atoms.", "run_times": ["r²SCAN and HSE06 on the channel's crystal in our DFT code (8 atoms): 26 s on 16 vCPUs (Intel Xeon).", "melt, quench and vibrations of the glass with PET-MAD, 6 runs (99 atoms): 858 to 1,550 s each on 4 vCPUs (AMD EPYC, Intel Xeon).", "r²SCAN relaxation of the glass in our DFT code, 6 runs (99 atoms): 121 to 575 s each on 16 vCPUs (AMD EPYC, Intel Xeon).", "levels of the glass in our DFT code, once with HSE06 and twice with dielectric-dependent PBE0, 6 runs (99 atoms): 457 to 883 s each on 16 vCPUs (AMD EPYC, Intel Xeon).", "melt and quench of the insulator on the channel with PET-MAD, 10 runs (215 atoms): 598 to 1,640 s each on 16 vCPUs (AMD EPYC, Intel Xeon).", "r²SCAN dynamics of the stack in our DFT code, 390 runs (215 atoms): 510 to 4,193 s each on 16 vCPUs (AMD EPYC, Intel Xeon).", "r²SCAN relaxation of the stack in our DFT code, 20 runs (215 atoms): 111 to 250 s each on 16 vCPUs (AMD EPYC, Intel Xeon)."]}